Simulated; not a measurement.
{"formula": "La2AlP3", "space_group": "C2/c", "property": "spin–orbit splittings at the band edges", "method": {"name": "r²SCAN with spin–orbit coupling", "program": "dft", "known_error": "In our tests on 11 semiconductors with no atom heavier than tellurium, r²SCAN's split-off energies were typically 5% under the measured ones (in Carrier and Wei, arXiv:cond-mat/0403409), while its gaps are usually too narrow, and its spin splittings have had only one test against measurement (Sakano et al., arXiv:1205.3005)."}, "notes": ["The bands, and so the gap, were made self-consistent with spin–orbit coupling, with no atom moved.", "The crystal has an inversion, which with time reversal keeps every level twofold, so no band's spins are split.", "Coordinates of k are in the reciprocal axes of the conventional cell."], "values": {"r²SCAN_gap_without_the_coupling_eV": 0.87, "r²SCAN_gap_with_the_coupling_eV": 0.86, "valence_top_at": "Γ", "conduction_bottom_at": "zone-boundary point k = (0, 1, 0)", "valence_spin_splitting_meV": 0, "valence_spin_splitting_coefficient_α_eV_Å": 0, "conduction_spin_splitting_meV": 0, "conduction_spin_splitting_coefficient_α_eV_Å": 0}, "structure": {"cell": {"a": 6.441, "b": 12.911, "c": 14.133, "beta": 94.57}, "sites": [["La", "8f", 0.2312, 0.21, 0.342], ["La", "8f", 0.2459, 0.1008, 0.9276], ["Al", "8f", 0.2261, 0.4967, 0.8433], ["P", "4e", 0, 0.0167, 0.25], ["P", "4e", 0, 0.3964, 0.25], ["P", "8f", 0.1908, 0.3165, 0.8694], ["P", "8f", 0.2335, 0.1029, 0.5234]], "relaxed_in": "r²SCAN", "starting_structure": "a calculated one from the Alexandria database"}, "ground_state": {"method": "r²SCAN", "program": "dft", "energy_above_hull_meV_per_atom": 95, "magnetic_order": "none"}, "notes_on_the_results": {"notes": ["Without the coupling, the conduction edge at the zone-boundary point k = (0, 1, 0) has three levels within 131 meV. With it, the second pair of levels there lies 47 meV higher than the first, and the third 132 meV higher. The closest fit to one threefold level has a split-off energy of 9.3 meV. That doesn't count as a value, since they may be unrelated f levels of La.", "Without the coupling, the valence edge isn't a threefold level that lies clear of the other bands, so it gets no split-off energy.", "The remaining notes are on the crystal's structure and ground state.", "At its size, the gap in r²SCAN is typically 20 to 40% too narrow, by our tests, and can be under half the real one."]}, "run_times": {"this_property": ["r²SCAN+SOC single point with band energies (24 atoms, 30 k-points, with a search for the band edges over many further k-points): 50 s on 16 vCPUs (AMD EPYC)."]}}